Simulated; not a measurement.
{"formula": "Cs3YTh2Se6", "space_group": "C2/m", "property": "relaxed structure and formation energy", "method": {"name": "r²SCAN+rVV10", "program": "our DFT code"}, "notes": ["A learned potential took the relaxation's first steps, and DFT finished it. No distortion of lower symmetry was looked for, except any that an order of spins or orbitals brings, so the crystal may be unstable against one.", "The values with spin–orbit coupling rest on a further run, with no atom moved. All the others leave it out. In our tests on ThN and ThTe, the coupling raised the formation energy by 0.01 eV per atom in our DFT code, but by 0.06 and 0.03 in VASP.", "The hull is built from a list of measured and predicted phases of these elements, in the same method. Most of those were relaxed by a learned potential and then loosely by DFT, which in a few left the potential's cell as it was.", "In our tests the cohesive energies of 22 transition metals missed by 0.4 eV per atom on average, and a compound carries its elements' errors in proportion.", "In our tests the cohesive energies of Th to Cm missed by up to 1 eV per atom.", "The states at the Fermi level are averaged over about 0.1 eV.", "A label such as Cs1 counts that element's sites, in the structure's order.", "The formation energy is relative to bcc Cs, hcp Y (ferromagnetic in r²SCAN+rVV10, unlike the real metal; the moments lower that metal by about 40 meV per Y atom), fcc Th and trigonal Se.", "Our list of phases has no other structure of this formula, so none was compared.", "Thorium has no stable isotope, so this crystal is radioactive."], "values": {"formation_energy_eV_per_atom": -1.861, "energy_above_hull_meV_per_atom": 27, "cohesive_energy_eV_per_atom": 4.83, "band_gap_eV": 0.0, "states_at_fermi_level_per_eV_per_atom": 0.51, "unenhanced_sommerfeld_coefficient_mJ_per_K2_per_mol_of_atoms": 1.21, "density_g_per_cm3": 6.02, "volume_Å3_per_atom": 32.77, "magnetic_order": "none", "formation_energy_with_spin_orbit_eV_per_atom": -1.86, "band_gap_with_spin_orbit_eV": 0.0, "states_at_fermi_level_with_spin_orbit_per_eV_per_atom": 0.5, "dimensions_of_bonding": 3, "is_polar": false, "nearest_neighbours_Å": {"Y–Se": 2.91, "Th–Se": 2.96, "Cs–Se": 3.54}, "neighbours": {"Cs1": "6 Se (4 at 3.54 and 2 at 3.57 Å)", "Cs2": "6 Se (2 at 3.54, 2 at 3.55 and 2 at 3.57 Å)", "Y": "6 Se (4 at 2.91 and 2 at 2.92 Å) [YSe₆ octahedron]", "Th": "6 Se at 2.96 Å [ThSe₆ octahedron]", "Se1": "1 Y at 2.92 Å, 2 Th at 2.96 Å and 3 Cs (2 at 3.55 and 1 at 3.57 Å)", "Se2": "1 Y at 2.91 Å, 2 Th at 2.96 Å and 3 Cs (2 at 3.54 and 1 at 3.57 Å)"}, "lowest_mixture_of_other_formulas": [{"formula": "Cs2ThSe3", "space_group": "C2/m", "share_of_atoms": 0.4, "formation_energy_eV_per_atom": -1.822, "structure_is_from": "Alexandria"}, {"formula": "CsYSe2", "space_group": "R-3m", "share_of_atoms": 0.333, "formation_energy_eV_per_atom": -2.045, "structure_is_by_analogy": true}, {"formula": "CsTh3Se4", "space_group": "P6_3/mmc", "share_of_atoms": 0.267, "formation_energy_eV_per_atom": -1.79, "structure_is_by_analogy": true}], "energy_above_that_mixture_meV_per_atom": 27}, "structure": {"cell": {"a": 7.349, "b": 12.734, "c": 8.753, "beta": 106.25}, "sites": [["Cs", "2a", 0, 0, 0], ["Cs", "4g", 0, 0.3322, 0], ["Y", "2d", 0, 0.5, 0.5], ["Th", "4h", 0, 0.1665, 0.5], ["Se", "4i", 0.2361, 0, 0.6946], ["Se", "8j", 0.2288, 0.3356, 0.6939]], "relaxed_in": "r²SCAN+rVV10", "before_relaxation": {"source": "a calculated one from the Alexandria database", "space_group": "C2/m", "cell": {"a": 7.433, "b": 12.874, "c": 8.833, "beta": 106.29}, "sites": [["Cs", "2a", 0, 0, 0], ["Cs", "4g", 0, 0.3327, 0], ["Y", "2d", 0, 0.5, 0.5], ["Th", "4h", 0, 0.1665, 0.5], ["Se", "4i", 0.2341, 0, 0.6924], ["Se", "8j", 0.229, 0.3349, 0.692]]}}, "notes_on_the_results": {"notes": ["Through its 6 Se, Y shares edges with 6 Th. Through its 6 Se, Th shares edges with 3 Y and 3 Th. That count leaves out Cs.", "No lower state came from starting with parallel or opposed spins."], "on_the_method": {"known_error": "On compounds with a large volume per atom in our tests, it missed measured formation enthalpies by 0.06 eV per atom and volumes by 1.7% on average. Its competing phases and elements may have used any of our builds. Put on one zero, their energies agreed within 0.13 meV per atom in nine of ten, but about one magnetic run in fifty ended in another state."}}, "run_times": {"relaxation_and_ground_state": ["The learned potential PET-MAD, first guess at the structure, which DFT may not use (12 atoms): 13 s on 4 vCPUs (Intel Xeon).", "Our DFT code, r²SCAN+rVV10 single point (12 atoms, 3×3×3 k-mesh, spin-polarised): 37 s on 4 vCPUs (Intel Xeon).", "Our DFT code, r²SCAN+rVV10 single point, 11 runs: from 7 s (12 atoms, 100 k-points, spin-polarised, light settings) to 59 s (24 atoms, 48 k-points, spin-polarised, light settings) on 16 vCPUs, summing to 4.9 min.", "Our DFT code, r²SCAN+rVV10 relaxation (12 atoms, 100 k-points, 5 steps): 40 s on 16 vCPUs (Intel Xeon).", "Our DFT code, r²SCAN+rVV10 single point with band energies (12 atoms, 108 k-points, bands at 196 k-points): 18 s on 16 vCPUs (Intel Xeon).", "Our DFT code, r²SCAN+rVV10 single point with density of states (12 atoms, 48 k-points, 384-point k-mesh for the density of states): 12 s on 16 vCPUs (Intel Xeon).", "Our DFT code, r²SCAN+rVV10+SOC single point with density of states (12 atoms, 48 k-points, 384-point k-mesh for the density of states): 86 s on 16 vCPUs (Intel Xeon).", "Together these used 2.0 vCPU-hours."]}}